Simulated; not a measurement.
{"formula": "ZrCl3", "space_group": "P6_3/mcm", "property": "relaxed structure and ground state", "method": {"name": "BLYP", "program": "dft", "in_general": "The crystal is relaxed with density functional theory in a plane-wave PAW code, using BLYP, a GGA functional, with spin. DFT starts from a learned potential's guess (PET-MAD or PET-OMat) where that lies near the starting structure, and from the starting structure too where the guess goes far. A few collinear magnetic orders are tried wherever a moment survives, and the relaxation keeps the starting symmetry unless such an order lowers it. All this is at 0 K, for perfectly ordered crystals, without zero-point energy, spin–orbit coupling, a Hubbard U or long-range dispersion forces.", "caveats": ["This is the usual hexagonal ZrCl₃. We have no sound measured structure of a monoclinic one."]}, "caution": "Some of these results are doubtful; see the notes after them.", "values": {"volume_Å3_per_atom": 83.94, "density_g_per_cm3": 0.98, "formation_energy_eV_per_atom": -1.884, "band_gap_eV": 0.0, "magnetic_order": "none"}, "structure": {"cell": {"a": 11.201, "c": 6.181}, "sites": [["Zr", "2b", 0, 0, 0], ["Cl", "6g", 0.1854, 0, 0.25]], "relaxed_in": "BLYP", "starting_structure": "a calculated one from the Materials Project", "before_relaxation": {"space_group": "P6_3/mcm", "cell": {"a": 6.536, "c": 6.049}, "sites": [["Zr", "2b", 0, 0, 0], ["Cl", "6g", 0.3141, 0, 0.25]]}}, "notes_on_the_results": {"notes": ["Relaxed ZrCl₃: space group P6_3/mcm, 8 atoms in the primitive cell, 83.94 Å³ per atom, 0.98 g/cm³", "Neighbours: Zr has 6 Cl at 2.59 Å and 2 Zr at 3.09 Å [ZrCl₆ octahedron]. Cl has 2 Zr at 2.59 Å (73° apart).", "The strongest bonds, judged by their lengths, form chains, and the shortest contact between those is Cl–Cl at 7.70 Å.", "DFT ends in this structure from a learned potential's guess, which lay near the starting structure.", "Formation energy: −1.884 eV per atom, from hcp Zr (space group P6_3/mmc) and Cl₂ molecules.", "Magnetism: no moments. No lower state came from starting with parallel or opposed spins. Pairing the atoms along its chains wasn't tried, and may give a lower state.", "Band gap (BLYP): none, or under 0.05 eV, as the valence and conduction bands touch or nearly do. The density of states at the Fermi level, averaged over about 0.1 eV, is 0.26 per eV per atom."], "on_the_method": {"caveats": ["Its layers, chains or molecules are all but unbound in this functional, so its volume probably depends on where the relaxation stopped."]}}, "run_times": {"this_calculation": ["BLYP single point, 9 runs: from 30 s (8 atoms, 768 k-points, spin-polarised) to 6.4 min (16 atoms, 400 k-points, spin-polarised, light settings) on 4 vCPUs (Intel Xeon), summing to 18 min.", "BLYP relaxation, 3 runs (8 atoms): from 84 s (768 k-points, 2 steps) to 21 min (1,728 k-points, 28 steps) on 4 vCPUs (Intel Xeon), summing to 24 min.", "BLYP single point with band energies, 2 runs (8 atoms, 784 k-points): 83 s (bands at 12 k-points) and 1.9 min (bands at 208 k-points) on 4 vCPUs (Intel Xeon).", "Together these used 3.0 vCPU-hours."]}}